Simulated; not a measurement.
{"formula": "Ti3Rh", "space_group": "Cmcm", "property": "magnetic ground state among collinear orders", "method": {"name": "r²SCAN", "program": "dft", "known_error": "On metals with no moment on V to Ni or in an f shell in our tests, it told rightly whether a magnet has a net moment or is an antiferromagnet in 4 of 7, gave moments to 7 of 18 that have no magnetic order, and made weak magnets' moments several times too large. Its competing phases and elements may have used one too. Put on one zero, their energies agreed within 0.13 meV per atom in nine of ten, but about one magnetic run in fifty ended in another state."}, "notes": ["The moments are spins alone, and a site's is that within a sphere whose radius is about 0.4 of its atom's shortest bond.", "A label such as Ti1 counts that element's sites, in the structure's order.", "r²SCAN can give a metal moments that are too large, or that the real one lacks, and can choose the wrong order."], "caution": "Some of these results are doubtful; see the notes after them.", "values": {"magnetic_order": "antiferromagnetic", "kind_of_order_is_decided_in_this_method": true, "net_moment_μB_per_formula_unit": 0.0, "site_moments_μB": {"Ti1": [0.89, -0.89], "Ti2": [0.09, -0.09]}, "list_of_orders": [{"order": "the ground state's order (spins opposed in all of the Ti1–Ti1 pairs at 2.95 Å and none at 4.62 Å)", "energy_meV_per_magnetic_atom": -64}, {"order": "spins opposed in all of the Ti1–Ti1 pairs at 2.95 Å and all at 4.62 Å", "energy_meV_per_magnetic_atom": -33}, {"order": "no moments", "energy_meV_per_magnetic_atom": 0}]}, "structure": {"cell": {"a": 6.395, "b": 8.88, "c": 4.422}, "sites": [["Ti", "4c", 0, 0.1096, 0.25], ["Ti", "8g", 0.2417, 0.3755, 0.25], ["Rh", "4c", 0, 0.6284, 0.25]], "relaxed_in": "r²SCAN", "starting_structure": "a calculated one from the Open Quantum Materials Database"}, "ground_state": {"method": "r²SCAN", "program": "dft", "energy_above_hull_meV_per_atom": 32}, "notes_on_the_results": {"notes": ["By their coarse meshes of k-points, the list's energies can be several meV off.", "Another structure of this formula, one built by analogy with a form of Ti₃Ru, in space group Immm, lies 7 meV per atom below the crystal.", "Spins are opposed in all of the Ti1–Ti1 pairs at 2.95 Å. The spins form alternating (101) layers, 1.8 Å apart.", "This is the lowest state found from 21 collinear starts. The list's distances and energies, per magnetic atom, are from rougher runs with fewer k-points, on one structure close to the final one. With the two compared states relaxed and with the full k-points, this state lies 39 meV per magnetic atom below the state without moments. The atoms that count as magnetic here are 1/3 of the Ti."]}}